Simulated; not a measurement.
{"formula": "CsRb2Sb2Cl9", "space_group": "P-3m1", "property": "Bader charges", "method": {"name": "r²SCAN+rVV10, with Bader's analysis of the density", "program": "our DFT code", "known_error": "In our tests on over 100 crystals, our DFT code's and VASP's mean charges of an element differed by 0.01 e in the median, and by about 0.3 e at most, in perchlorates, where our DFT code's match a calculation with all the electrons."}, "notes": ["Sites are numbered by element in the order of the structure's list, and are given only where an element's atoms differ by 0.05 e or more.", "A Bader charge is not an oxidation state: in a salt it's usually smaller, and in an alloy it also counts how the atoms share the space.", "Our own script averages the atoms' charges, and gives any maximum of the density on a bond between two like atoms of a non-metal or metalloid to those atoms.", "The values leave out spin–orbit coupling.", "The remaining notes are on the crystal's structure and ground state.", "The gap of a halide in r²SCAN+rVV10 is typically 25 to 35% too narrow, by our tests.", "With spin–orbit coupling a gap in r²SCAN+rVV10 is usually too narrow, so it needn't be nearer the real one than the gap without."], "values": {"mean_charges_e": {"Cs": 0.89, "Rb": 0.9, "Sb": 1.67, "Cl": -0.67}, "charges_of_unlike_sites_e": {"Cl1": -0.71, "Cl2": -0.65}, "mean_basin_volumes_Å3": {"Cs": 39.0, "Rb": 30.3, "Sb": 18.0, "Cl": 33.3}}, "structure": {"cell": {"a": 7.435, "c": 9.109}, "sites": [["Cs", "1a", 0, 0, 0], ["Rb", "2d", "1/3", "2/3", 0.3341], ["Sb", "2d", "1/3", "2/3", 0.8064], ["Cl", "3e", 0.5, 0, 0], ["Cl", "6i", 0.1707, 0.8293, 0.6557]], "relaxed_in": "r²SCAN+rVV10", "starting_structure": "a calculated one, made by putting other elements into a structure from the Materials Project or the Crystallography Open Database and relaxing it with the learned potential PET-OMat"}, "ground_state": {"method": "r²SCAN+rVV10", "program": "our DFT code", "energy_above_hull_meV_per_atom": 7, "magnetic_order": "none"}, "run_times": {"this_property": ["Our DFT code, r²SCAN+rVV10 single point with Bader charges (14 atoms, 100 k-points): 55 s on 4 vCPUs (Intel Xeon)."]}}